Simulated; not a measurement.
{"formula": "TiFe4Pd", "space_group": "F-43m", "property": "plasma frequency and Fermi velocity", "method": {"name": "r²SCAN", "program": "The DFT code and BoltzTraP2 26.3.1", "known_error": "In our tests on 28 metals, its plasma frequencies missed the measured ones by 13% in the median and were mostly too high, most of all in the magnets Fe and FeSn, at 1.7 and 2.6 times the measured."}, "notes": ["BoltzTraP2 interpolated the bands from 104 irreducible k-points. The sums over the Fermi surface are at 300 K, without spin–orbit coupling. The plasma frequency is Drude's, unscreened. All electrons are taken to have one mean free path λ, which isn't calculated. Correlations that make electrons heavier are left out.", "These are the figures of the magnetic order that is given, and can change much with that order.", "The remaining notes are on the crystal's structure and ground state.", "r²SCAN puts the magnetic metals Cr, Fe and Co too low in energy beside many of their compounds, so one that has been made can seem unstable, most of all where that element is among its competing phases.", "r²SCAN can give a metal moments that are too large, or that the real one lacks, and can choose the wrong order."], "structure": {"cell": {"a": 6.808}, "sites": [["Ti", "4a", 0, 0, 0], ["Fe", "16e", 0.6255, 0.6255, 0.6255], ["Pd", "4c", 0.25, 0.25, 0.25]], "relaxed_in": "r²SCAN", "starting_structure": "a calculated one from the Alexandria database"}, "values": {"plasma_frequency_eV": 3.16, "rms_fermi_velocity_1e5_m_per_s": 2.26, "resistivity_times_mean_free_path_1e-16_ohm_m2": 16.1, "spin_polarisation_of_current_percent": 55}, "ground_state": {"method": "r²SCAN", "program": "dft", "energy_above_hull_meV_per_atom": 93, "magnetic_order": "ferrimagnetic"}, "notes_on_the_results": {"notes": ["The mean plasma frequency is 2.78 eV for the majority spin and 1.50 eV for the minority spin, which add in squares. In these sums the two spins have 0.11 and 0.87 states per eV and atom, with root-mean-square velocities of 5.95 and 1.14 × 10⁵ m/s. With one relaxation time, the current's spin polarisation is 55%, in favour of the majority spin."]}, "run_times": {"this_property": ["r²SCAN single point with band energies, 2 runs (6 atoms, 10×10×10 k-mesh, spin-polarised): 16 s (bands at 45 k-points) and 21 s (bands at 104 k-points) on 4 vCPUs (AMD EPYC).", "r²SCAN single point with band energies (6 atoms, 10×10×10 k-mesh, bands at 320 k-points, spin-polarised): 20 s on 16 vCPUs (AMD EPYC).", "BoltzTraP2, band interpolation and Boltzmann transport, 2 runs (6 atoms, 12 bands): 11 s (45 irreducible k-points) and 11 s (104 irreducible k-points) on 4 vCPUs (Intel Xeon).", "Together these used 9.3 vCPU-minutes."]}}